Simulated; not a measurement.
{"formula": "Tl2In2SnCl6", "space_group": "C2/m", "property": "relaxed structure and formation energy", "method": {"name": "r²SCAN+rVV10", "program": "our DFT code"}, "notes": ["A learned potential took the relaxation's first steps, and DFT finished it. No distortion of lower symmetry was looked for, except any that an order of spins or orbitals brings, so the crystal may be unstable against one.", "The values with spin–orbit coupling rest on a further run, with no atom moved. All the others leave it out. In our tests on six compounds, our DFT code and VASP differed by 0.01 eV per atom on average in the coupling's effect on the formation energy.", "The hull is built from a list of measured and predicted phases of these elements, in the same method. Most of those were relaxed by a learned potential and then loosely by DFT, which in a few left the potential's cell as it was.", "Without spin–orbit coupling, which lowers free atoms of Tl, Pb, Bi and Po, the cohesive energy is too high.", "A label such as Cl1 counts that element's sites, in the structure's order.", "The formation energy is relative to hcp Tl, fcc In, grey Sn and Cl₂ molecules.", "Our list of phases has no other structure of this formula, so none was compared.", "Without spin–orbit coupling, the gap in r²SCAN+rVV10 of a halide of Tl or Pb is typically about 10% too narrow."], "structure": {"cell": {"a": 8.128, "b": 11.934, "c": 7.615, "beta": 103.86}, "sites": [["Tl", "4g", 0, 0.1968, 0], ["In", "4h", 0, 0.3591, 0.5], ["Sn", "2c", 0, 0, 0.5], ["Cl", "4i", 0.1832, 0, 0.2227], ["Cl", "8j", 0.2084, 0.1704, 0.6997]], "relaxed_in": "r²SCAN+rVV10", "before_relaxation": {"source": "a calculated one from the Alexandria database", "space_group": "C2/m", "cell": {"a": 8.252, "b": 12.473, "c": 7.84, "beta": 105.82}, "sites": [["Tl", "4g", 0, 0.1861, 0], ["In", "4h", 0, 0.3531, 0.5], ["Sn", "2c", 0, 0, 0.5], ["Cl", "4i", 0.1856, 0, 0.2379], ["Cl", "8j", 0.2084, 0.1678, 0.7026]]}}, "values": {"formation_energy_eV_per_atom": -1.077, "energy_above_hull_meV_per_atom": 110, "cohesive_energy_eV_per_atom": 3.02, "band_gap_eV": 2.12, "gap_is_direct": true, "least_direct_gap_eV": 2.12, "density_g_per_cm3": 4.49, "volume_Å3_per_atom": 32.59, "magnetic_order": "none", "formation_energy_with_spin_orbit_eV_per_atom": -1.039, "band_gap_with_spin_orbit_eV": 2.05, "least_direct_gap_with_spin_orbit_eV": 2.05, "dimensions_of_bonding": 3, "is_polar": false, "nearest_neighbours_Å": {"Sn–Cl": 2.84, "In–Cl": 3.0, "Tl–Cl": 3.07}, "neighbours": {"Tl": "6 Cl (2 at 3.07, 2 at 3.17 and 2 at 3.28 Å) [TlCl₆ octahedron, angles 78 to 122°]", "In": "6 Cl (2 at 3.00, 2 at 3.13 and 2 at 3.36 Å) and 1 In at 3.36 Å", "Sn": "6 Cl (4 at 2.84 and 2 at 2.86 Å) [SnCl₆ octahedron]", "Cl1": "1 Sn at 2.86 Å, 2 Tl at 3.07 Å and 2 In at 3.36 Å", "Cl2": "1 Sn at 2.84 Å, 2 In at 3.00 and 3.13 Å and 2 Tl at 3.17 and 3.28 Å"}, "lowest_mixture_of_other_formulas": [{"formula": "Tl3InCl6", "space_group": "P4_2/m", "share_of_atoms": 0.606, "formation_energy_eV_per_atom": -1.358, "structure_is_by_analogy": true}, {"formula": "In7Cl9", "space_group": "Pa-3", "share_of_atoms": 0.242, "formation_energy_eV_per_atom": -1.137, "structure_is_from": "the Materials Project"}, {"formula": "Sn", "share_of_atoms": 0.091}, {"formula": "InCl3", "space_group": "C2/m", "share_of_atoms": 0.061, "formation_energy_eV_per_atom": -1.461, "structure_is_by_analogy": true}], "energy_above_that_mixture_meV_per_atom": 110}, "notes_on_the_results": {"notes": ["Through its 6 Cl, Tl shares edges with 3 Tl, 4 In and 2 Sn, and corners with 4 In and 2 Sn. Through its 6 Cl, In shares edges with 4 Tl, 3 In and 3 Sn, and corners with 4 Tl. Through its 6 Cl, Sn shares edges with 4 Tl and 6 In, and corners with 4 Tl.", "No moments survive from a start with parallel spins.", "The band gap is direct, at Γ."], "on_the_method": {"known_error": "On compounds with a large volume per atom in our tests, it missed measured formation enthalpies by 0.06 eV per atom and volumes by 1.7% on average. Its competing phases and elements may have used any of our builds. Put on one zero, their energies agreed within 0.13 meV per atom in nine of ten, but about one magnetic run in fifty ended in another state."}}, "run_times": {"relaxation_and_ground_state": ["The learned potential PET-MAD, first guess at the structure, which DFT may not use (11 atoms): 19 s on 4 vCPUs (AMD EPYC).", "Our DFT code, r²SCAN+rVV10 single point, 2 runs (11 atoms): 8 s (16 k-points) and 21 s (3×3×3 k-mesh, spin-polarised) on 4 vCPUs (Intel Xeon).", "Our DFT code, r²SCAN+rVV10 relaxation, 2 runs (11 atoms): 12 s (3×3×3 k-mesh, 7 steps) and 19 s (5×5×5 k-mesh, 2 steps) on 16 vCPUs (Intel Xeon).", "Our DFT code, r²SCAN+rVV10 single point with band energies (11 atoms, 24 k-points, bands at 76 k-points): 10 s on 16 vCPUs (Intel Xeon).", "Our DFT code, r²SCAN+rVV10 single point with band energies, 3 runs (11 atoms, 24 k-points): from 11 s (bands at 15 k-points) to 13 s (bands at 10 k-points) on 4 vCPUs (Intel Xeon), summing to 36 s.", "Our DFT code, r²SCAN+rVV10+SOC single point with band energies (11 atoms, 16 k-points, bands at 9 k-points): 19 s on 16 vCPUs (Intel Xeon).", "Together these used 22 vCPU-minutes."]}}